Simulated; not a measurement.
{"property": "formation energy and charge levels of a defect in a 2D semiconductor or insulator", "host": "monolayer BiOCl (matlockite type)", "formula": "BiOCl", "defect": "N on a site of O", "symbol": "N_O", "series": ["Atoms on a site of O, in monolayer BiOCl, with what is put in changing", "Monolayers with N on the site of an anion, with the host changing"], "method": "Plane-wave PAW DFT in our DFT code, on a free-standing monolayer that repeats only in its plane, with no symmetry and no vibrations. r²SCAN+rVV10 made 70 rough relaxations in a cell of 54 sites at one k-point, from different sites, remade bonds, random moves and net spins, and from the lowest neutral shapes among 120 relaxations in the learned potential PET-MAD and in another. r²SCAN+rVV10 relaxed the lowest few at each charge in the main cell of 150 sites at Γ, and HSE06, which has no dispersion here, relaxed the lowest few of those, and each charge's shape at the next. r²SCAN+rVV10 also tried HSE06's lowest. rev-vdW-DF2 relaxed only r²SCAN+rVV10's lowest, or failing that HSE06's. Each of these three functionals has its own lattice, which is held. Forces were brought under 0.025 eV/Å. The charges from −2 to +2 were tried. The screened hybrid is a single point on HSE06's structure. It is r²SCAN with a share of exact exchange that follows the sheet's calculated screening, from 16% at short range to 100% at long range. Spin–orbit coupling is only in the values that name it, which are single points with any moment along the normal. Each listed charge's lowest state in the main cell was tested by our DFT code's search for lower electronic states. A charged cell is corrected to a lone defect by our own form of the dielectric-slab correction (after Komsa and others, Phys. Rev. X 4, 031044), with r²SCAN+rVV10's static polarisabilities and the far atoms' potentials.", "lab_check_and_known_error": "This kind missed its lab check for levels, sites and ionisation energies, and passed it for the type of doping. The levels were measured by tunnelling in Mo and W dichalcogenides on substrates, while these sheets are free, and are themselves uncertain by 0.1 to 0.35 eV. With spin–orbit shifts added, HSE06's one-electron levels missed 21 measured depths by 0.30 eV on average (14% of the gap, against a mark of 10%), mostly by being shallower, and ordered 87% of clearly different pairs rightly. Its charge transition levels missed 12 by 0.29 eV (15%), the screened hybrid's by 0.27 (14%), and both ordered only 55% rightly. HSE06 had the measured type of doping in 24 of 26 cases, and the site, shape or spin in 10 of 14, some of them measured on thicker crystals, and two hosts' ionisation energies missed by 3% on average. Before doubtful measurements were set aside those were 25 of 29, 10 of 15 and, for three hosts, 6%. No formation energy was checked against a measurement. In r²SCAN+rVV10, and mostly in Mo and W dichalcogenides, a cell about twice as large moved formation energies and levels by 0.02 eV on average (under 1% of the mean energy or gap), though a shallow carrier's can move by 0.2. In that functional VASP repeated 49 formation energies to 0.02 eV on average (0.7% of their mean size), and 99 levels to under 0.01 eV (0.3% of the gap). In 59 cases from across this kind, a search with three times the starts found an HSE06 state that was over 0.1 eV lower (4% of a typical gap) at 10 of 195 charges, by up to 0.85 eV, though at none in a Mo or W dichalcogenide.", "definitions": "A defect counts as named while its guests stay near their sites and no other atom leaves its own by most of a bond. Other defects of the same atoms, such as swaps, weren't searched in full. Charge transition levels are thermodynamic, between the lowest shapes and spins found at each charge, and include the weakly screened energy of charging a sheet in vacuum. Of the band gaps, only the screened hybrid's and G₀W₀'s have that energy too, so a level just beyond another method's edge (a negative depth) can be inside a free sheet's gap. The screened hybrid's depths can be a few tenths of an eV too large, as its gap is mostly wider than G₀W₀'s and lacks spin–orbit coupling. A substrate or a dielectric would narrow the gap, and make donors and acceptors shallower. A carrier spreads over the cell if its mean weight on the outer half of the atoms is over 60% of that on all. A charge that is only such a carrier isn't counted, and a method that doesn't hold a charge has no value for its levels. A defect that is positive at mid-gap acts as a donor, and one that is negative as an acceptor, while a neutral one may still be a deep trap. There two charges are given where a level lies within 0.1 eV, and a neutral defect's spread carrier counts as given up. The screening length is 2π times the in-plane polarisability. One-electron levels are Kohn–Sham eigenvalues above that method's valence band, aligned by the far atoms with no charge correction. They're among the ten bands on either side of the last filled one, less those that spread over the cell. Without spin or spin–orbit coupling each holds two electrons. HSE06's solid reservoirs have r²SCAN+rVV10's cells, which are scaled to its own minimum unless they hold layers, chains or molecules. In a limit that is rich in one of the host's elements, the monolayer sets the other's, and no further compound is considered. A method in which the monolayer is unstable against its elements has no such limits. Heights count from the bent sheet, and nearest atoms are in Å from the defect's middle, with z along the normal. Moments are Hirshfeld's. A small v is a vacancy.", "notes": ["At the charge -2, r²SCAN+rVV10 didn't hold a further electron at the defect.", "The charge +3 wasn't tried, and may be stable too."], "host_values": {"lattice_constants_Å": {"HSE06": [3.855], "r²SCAN+rVV10": [3.851], "rev-vdW-DF2": [3.877]}, "bonds_in_HSE06_Å": {"Bi–O": [2.3], "Bi–Cl": [3.06]}, "band_gap_eV": {"HSE06": 3.77, "screened hybrid": 4.93, "r²SCAN+rVV10": 3.2, "rev-vdW-DF2": 2.75, "r²SCAN+rVV10 with spin–orbit coupling": 2.85, "G₀W₀ from r²SCAN, on HSE06's structure": 4.82}, "valence_band_from_the_vacuum_eV": {"HSE06": -8.18, "screened hybrid": -8.81, "r²SCAN+rVV10": -7.71, "rev-vdW-DF2": -7.66, "r²SCAN+rVV10 with spin–orbit coupling": -7.74}, "static_screening_length_in_r²SCAN+rVV10_Å": 226.0, "carriers_trapped_by_the_perfect_sheet": {"about": "In the same cells and methods, the sheet with no defect was searched for a pair of holes or of electrons that traps itself, from joined atoms and broken bonds, and in HSE06 for a single carrier, from a few distortions. A positive depth means that they are lower trapped than in the band, and a negative one that the state is metastable. No barrier to trapping was calculated, and none of this was checked against a measurement.", "states": [{"carriers": "two electrons", "structure_in_HSE06": "Of the host's atoms, these have drawn together: Bi–Bi from 3.86 to 3.00 Å. Of the host's atoms, these have drawn apart: Bi–O from 2.30 to 2.90 Å and Bi–O from 2.30 to 2.91 Å.", "transition": "(0/-2)", "below_the_conduction_band_eV": {"HSE06": -0.48, "screened hybrid": 0.02, "r²SCAN+rVV10": -0.71}}, {"carriers": "a hole", "structure_in_HSE06": "No bond is made or broken. The largest moment is 0.16 μB, on Bi.", "transition": "(+1/0)", "above_the_valence_band_eV": {"HSE06": -0.05, "screened hybrid": 0.51}}, {"carriers": "two holes", "structure_in_HSE06": "One O lies 1.30 Å sideways from a site of O, with 1 O at 1.45 Å and 2 Bi at 2.29 Å. From it, that site's other neighbours are 3 O at 3.00 (×2) and 3.87 Å and 2 Bi at 3.45 Å.", "transition": "(+2/0)", "above_the_valence_band_eV": {"HSE06": 0.07, "screened hybrid": 0.5, "r²SCAN+rVV10": -0.53}}]}, "formation_energy_eV_per_formula_unit": {"HSE06": -3.67, "r²SCAN+rVV10": -4.31, "rev-vdW-DF2": -4.11}}, "formation_energy_when_neutral_eV": {"from N₂ gas and O₂ gas": {"HSE06": 5.04, "r²SCAN+rVV10": 4.99, "rev-vdW-DF2": 4.92}}, "charge_with_the_Fermi_level_at_mid_gap": {"HSE06": "-1", "screened hybrid": "-1", "r²SCAN+rVV10": "-1", "rev-vdW-DF2": "-1"}, "charges_stable_within_the_gap": {"HSE06": [2, -1], "screened hybrid": [2, -1]}, "charge_transition_levels": [{"transition": "(+2/+1)", "from_the_vacuum_eV": {"HSE06": -6.79, "screened hybrid": -6.86, "r²SCAN+rVV10": -6.77, "rev-vdW-DF2": -6.82, "r²SCAN+rVV10 with spin–orbit coupling": -6.77}, "above_the_valence_band_eV": {"HSE06": 1.39, "screened hybrid": 1.95, "r²SCAN+rVV10": 0.94, "rev-vdW-DF2": 0.84, "r²SCAN+rVV10 with spin–orbit coupling": 0.97}, "below_the_conduction_band_eV": {"HSE06": 2.38, "screened hybrid": 2.99, "r²SCAN+rVV10": 2.25, "rev-vdW-DF2": 1.91, "r²SCAN+rVV10 with spin–orbit coupling": 1.88}, "notes_on_the_results": {"caution": ["In HSE06 the charge +1 is never the lowest (negative U)."]}}, {"transition": "(+1/0)", "from_the_vacuum_eV": {"HSE06": -7.04, "screened hybrid": -7.39, "r²SCAN+rVV10": -7.39, "rev-vdW-DF2": -7.22, "r²SCAN+rVV10 with spin–orbit coupling": -7.3}, "above_the_valence_band_eV": {"HSE06": 1.14, "screened hybrid": 1.41, "r²SCAN+rVV10": 0.32, "rev-vdW-DF2": 0.44, "r²SCAN+rVV10 with spin–orbit coupling": 0.43}, "below_the_conduction_band_eV": {"HSE06": 2.63, "screened hybrid": 3.52, "r²SCAN+rVV10": 2.88, "rev-vdW-DF2": 2.31, "r²SCAN+rVV10 with spin–orbit coupling": 2.41}, "notes_on_the_results": {"caution": ["In HSE06 the charge +1 is never the lowest (negative U)."]}}, {"transition": "(0/-1)", "from_the_vacuum_eV": {"HSE06": -7.44, "screened hybrid": -7.44, "r²SCAN+rVV10": -7.27, "rev-vdW-DF2": -7.29, "r²SCAN+rVV10 with spin–orbit coupling": -7.38}, "above_the_valence_band_eV": {"HSE06": 0.74, "screened hybrid": 1.37, "r²SCAN+rVV10": 0.44, "rev-vdW-DF2": 0.37, "r²SCAN+rVV10 with spin–orbit coupling": 0.36}, "below_the_conduction_band_eV": {"HSE06": 3.03, "screened hybrid": 3.56, "r²SCAN+rVV10": 2.75, "rev-vdW-DF2": 2.38, "r²SCAN+rVV10 with spin–orbit coupling": 2.49}, "notes_on_the_results": {"caution": ["In HSE06 the charge 0 is never the lowest (negative U)."]}}, {"transition": "(+2/-1)", "from_the_vacuum_eV": {"HSE06": -7.09, "screened hybrid": -7.23, "r²SCAN+rVV10": -7.14, "rev-vdW-DF2": -7.11, "r²SCAN+rVV10 with spin–orbit coupling": -7.15}, "above_the_valence_band_eV": {"HSE06": 1.09, "screened hybrid": 1.58, "r²SCAN+rVV10": 0.57, "rev-vdW-DF2": 0.55, "r²SCAN+rVV10 with spin–orbit coupling": 0.59}, "below_the_conduction_band_eV": {"HSE06": 2.68, "screened hybrid": 3.36, "r²SCAN+rVV10": 2.63, "rev-vdW-DF2": 2.2, "r²SCAN+rVV10 with spin–orbit coupling": 2.26}}], "agreement_of_the_methods": "HSE06, r²SCAN+rVV10 and rev-vdW-DF2 agree on the sign of the formation energy from the elements, and span 0.12 eV, or 2% of the largest. HSE06, screened hybrid, r²SCAN+rVV10 and rev-vdW-DF2 agree on its charge at mid-gap. From the vacuum, the 4 functionals' (+2/+1) levels span 0.09 eV, or 2% of HSE06's gap. From the vacuum, the 4 functionals' (+1/0) levels span 0.35 eV, or 9% of HSE06's gap. From the vacuum, the 4 functionals' (0/-1) levels span 0.17 eV, or 5% of HSE06's gap. From the vacuum, the 4 functionals' (+2/-1) levels span 0.14 eV, or 4% of HSE06's gap.", "states": [{"charge": 2, "method": "HSE06", "net_spin_μB": 1, "structure": "One N lies 0.28 Å along the normal and 0.51 Å sideways from a site of O, with 1 O at 1.31 Å and 2 Bi at 2.25 and 2.54 Å. From it, that site's other neighbours are 3 O at 2.72, 2.97 and 3.12 Å and 2 Bi at 2.76 and 3.01 Å. Of the host's atoms, these have drawn apart: Bi–O from 2.30 to 2.79 Å, Bi–O from 2.30 to 3.22 Å, Bi–O from 2.30 to 3.27 Å and O–O from 2.73 to 3.71 Å.", "largest_moments_μB": ["N 0.51", "O 0.30"], "Bader_charges_e": ["N -0.46"], "one_electron_levels_in_the_gap_eV": {"HSE06": ["0.53: up, filled, 40% on N, 35% on O, 14% on Cl, 10% on Bi", "0.79: up, filled, 31% on N, 25% on Cl, 25% on O, 20% on Bi", "1.03: down, filled, 32% on N, 25% on O, 22% on Cl, 21% on Bi", "3.17: down, empty, 35% on N, 28% on O, 24% on Bi, 13% on Cl"], "r²SCAN+rVV10 with spin–orbit coupling": ["0.52: filled", "0.64: filled", "0.86: filled", "2.09: empty"]}, "charge_correction_eV": 2.15, "nearest_atoms": ["N 0.00 0.00 -0.29", "O 0.50 1.11 0.18", "Bi 1.62 -0.58 -1.74", "Bi -2.37 -0.10 -1.19", "Bi -0.41 -2.26 1.24", "O -2.29 -2.09 -0.02", "O 1.54 -2.24 -0.23", "O -2.36 1.72 0.20", "Bi -0.74 2.06 1.78", "Cl -0.57 1.83 -2.68", "Cl -2.30 -0.29 2.66", "Cl -0.40 -2.14 -2.76", "Cl 1.58 -0.37 2.64", "O 3.34 -0.22 -0.15", "O -0.51 3.67 0.25", "O -4.30 -0.19 0.03", "O -0.42 -4.11 -0.04", "Bi 3.54 1.59 1.30", "Bi 1.46 3.80 -1.30", "Bi 3.35 -2.14 1.13", "Bi -2.35 3.63 -1.12", "Cl 3.33 1.79 -2.63", "Bi -4.29 -2.13 1.25", "Bi -2.39 -4.07 -1.27", "Bi -4.43 1.71 1.33", "Bi 1.51 -4.23 -1.34"]}, {"charge": 1, "method": "HSE06", "net_spin_μB": 0, "structure": "One O lies 0.08 Å along the normal and 1.23 Å sideways from a site of O, with 1 N at 1.45 Å and 2 Bi at 2.20 and 2.36 Å. From it, that site's other neighbours are 3 O at 2.89, 3.09 and 3.80 Å and 2 Bi at 3.34 and 3.38 Å. One N lies 0.15 Å along the normal and 0.15 Å sideways from a site of O, with 1 O at 1.45 Å and 3 Bi at 2.25, 2.27 and 2.30 Å. From it, that site's other neighbours are 3 O at 2.74 (×2) and 2.88 Å and 1 Bi at 2.87 Å. Those two sites are 2.73 Å apart, in one plane of atoms.", "Bader_charges_e": ["O -0.87", "N -0.86"], "one_electron_levels_in_the_gap_eV": {"HSE06": ["0.40: filled, 35% on N, 27% on O, 24% on Cl, 13% on Bi", "0.57: filled, 31% on O, 27% on N, 22% on Bi, 20% on Cl"], "r²SCAN+rVV10 with spin–orbit coupling": ["0.31 (×2): filled", "0.49 (×2): filled"]}, "charge_correction_eV": 0.55, "nearest_atoms": ["O 0.41 0.59 0.10", "N -0.41 -0.59 -0.14", "Bi -0.77 1.66 1.60", "Bi -0.46 -2.35 1.28", "Bi -2.35 -0.42 -1.27", "Bi 1.44 -0.83 -1.48", "Bi 1.36 3.47 -1.31", "Bi 3.47 1.27 1.35", "O 3.18 3.19 0.02", "O -2.42 -2.45 -0.02", "O 3.27 -0.56 -0.04", "O 1.47 -2.58 -0.08", "O -0.57 3.31 0.15", "O -2.48 1.40 0.10", "Cl 1.37 -0.74 2.72", "Cl -0.69 1.38 -2.72", "Cl 3.25 1.38 -2.61", "Cl 1.31 3.21 2.69", "Cl -0.49 -2.57 -2.77", "Cl -2.46 -0.64 2.70", "O 5.23 1.34 0.05", "O -0.52 -4.46 -0.04", "O -4.43 -0.53 0.03", "O 1.35 5.24 -0.02", "Bi -2.50 3.31 -1.19", "Bi -4.34 -2.46 1.22", "Bi -2.43 -4.36 -1.25", "Bi 3.31 -2.54 1.22", "Bi 5.21 3.24 -1.24", "Bi 1.38 -4.53 -1.28"], "next_states_found": [{"higher_by_eV": {"HSE06": 0.55}, "net_spin_μB": 2, "structure": "One N lies 0.26 Å sideways from a site of O, with 2 Bi at 2.33 Å. From it, that site's other neighbours are 4 O at 2.47, 2.78 (×2) and 2.93 Å and 2 Bi at 2.65 Å."}]}, {"charge": 0, "method": "HSE06", "net_spin_μB": 1, "structure": "One N lies 0.06 Å along the normal and 0.08 Å sideways from a site of O, with 4 Bi at 2.26, 2.28 (×2) and 2.50 Å. From it, that site's other neighbours are 4 O at 2.72 (×2) and 2.82 (×2) Å.", "largest_moments_μB": ["N 0.64", "Bi 0.08"], "Bader_charges_e": ["N -1.15"], "one_electron_levels_in_the_gap_eV": {"HSE06": ["0.11 (×2): down, filled, 38% on Cl, 24% on O, 24% on Bi, 15% on N", "1.65: down, empty, 51% on N, 20% on Bi, 20% on Cl, 9% on O"], "r²SCAN+rVV10 with spin–orbit coupling": ["0.10 (×2): filled", "0.59: empty"]}, "nearest_atoms": ["N 0.00 0.00 -0.07", "Bi 0.00 1.81 1.28", "Bi 1.94 -0.11 -1.27", "Bi -1.94 -0.11 -1.26", "Bi 0.00 -2.14 1.22", "O 1.97 1.88 0.01", "O -1.97 1.88 0.01", "O 1.95 -2.04 -0.03", "O -1.95 -2.04 -0.03", "Cl 0.00 1.82 -2.61", "Cl 1.93 -0.06 2.63", "Cl -1.93 -0.06 2.63", "Cl 0.00 -2.02 -2.68", "O 0.00 3.78 -0.01", "O 0.00 -3.95 -0.02", "O 3.86 -0.09 0.01", "O -3.87 -0.09 0.01", "Bi 1.93 3.76 -1.24", "Bi -1.93 3.76 -1.24", "Bi 3.85 1.85 1.26", "Bi -3.85 1.85 1.26", "Bi 3.87 -2.01 1.24", "Bi -3.87 -2.01 1.24", "Bi -1.96 -3.96 -1.29", "Bi 1.96 -3.96 -1.29"], "next_states_found": [{"higher_by_eV": {"HSE06": 2.12}, "net_spin_μB": 1, "structure": "One O lies 0.09 Å along the normal and 1.36 Å sideways from a site of O, with 1 N at 1.45 Å and 2 Bi at 2.19 and 2.36 Å. From it, that site's other neighbours are 3 O at 2.95, 3.14 and 4.19 Å and 2 Bi at 3.24 Å. One N lies 0.18 Å along the normal and 0.13 Å sideways from a site of O, with 1 O at 1.45 Å and 3 Bi at 2.23, 2.25 and 2.30 Å. From it, that site's other neighbours are 3 O at 2.68, 2.72 and 2.88 Å and 1 Bi at 2.93 Å. Those two sites are 2.73 Å apart, in one plane of atoms."}]}, {"charge": -1, "method": "HSE06", "net_spin_μB": 0, "structure": "One N lies on a site of O, with 4 Bi at 2.23 Å. From it, that site's other neighbours are 4 O at 2.77 Å.", "Bader_charges_e": ["N -1.49"], "one_electron_levels_in_the_gap_eV": {"HSE06": ["0.08 (×2): filled, 38% on Cl, 26% on O, 24% on Bi, 12% on N", "0.15: filled, 31% on Cl, 25% on Bi, 25% on O, 18% on N"], "r²SCAN+rVV10 with spin–orbit coupling": ["0.06 (×4): filled", "0.11 (×2): filled"]}, "charge_correction_eV": 0.54, "nearest_atoms": ["N 0.00 0.00 0.00", "Bi 0.00 -1.85 1.24", "Bi -1.85 0.00 -1.24", "Bi 1.85 0.00 -1.24", "Bi 0.00 1.85 1.24", "O 1.96 1.96 0.00", "O -1.96 1.96 0.00", "O 1.96 -1.96 0.00", "O -1.96 -1.96 0.00", "Cl 0.00 1.93 -2.69", "Cl 1.93 0.00 2.69", "Cl 0.00 -1.94 -2.69", "Cl -1.94 -0.01 2.69", "O 0.00 3.86 -0.02", "O 0.00 -3.86 -0.02", "O 3.86 0.00 0.02", "O -3.86 0.00 0.02", "Bi 1.93 -3.86 -1.25", "Bi -1.93 -3.86 -1.25", "Bi -3.86 -1.93 1.25", "Bi 3.86 -1.93 1.25", "Bi -3.86 1.93 1.25", "Bi -1.93 3.86 -1.25", "Bi 3.86 1.93 1.25", "Bi 1.94 3.86 -1.25"]}], "lowest_neutral_shapes_of_the_search": [{"method": "r²SCAN+rVV10, roughly, in the small cell", "above_the_lowest_eV": 0.0, "net_spin_μB": 1, "structure": "One N lies on a site of O, with 4 Bi at 2.27, 2.29 (×2) and 2.38 Å. From it, that site's other neighbours are 4 O at 2.74 (×2) and 2.79 (×2) Å."}, {"method": "r²SCAN+rVV10, roughly, in the small cell", "above_the_lowest_eV": 2.4, "net_spin_μB": 1, "structure": "One O lies 0.05 Å along the normal and 1.26 Å sideways from a site of O, with 1 N at 1.49 Å and 2 Bi at 2.21 and 2.33 Å. From it, that site's other neighbours are 3 O at 2.91, 3.08 and 4.08 Å and 2 Bi at 3.07 and 3.11 Å. One N lies 0.18 Å along the normal and 0.11 Å sideways from a site of O, with 1 O at 1.49 Å and 3 Bi at 2.25, 2.27 and 2.30 Å. From it, that site's other neighbours are 3 O at 2.68, 2.72 and 2.86 Å and 1 Bi at 2.86 Å. Those two sites are 2.72 Å apart, in one plane of atoms."}], "run_times": ["r²SCAN+rVV10 single point in our DFT code (54 atoms): 20 s on 4 vCPUs (AMD EPYC).", "r²SCAN+rVV10 rough relaxations of the search, up to eight in turn, in our DFT code, 16 runs (54 atoms): 46 to 1,978 s each on 4 vCPUs (AMD EPYC, Intel Xeon).", "relaxations with a learned potential, and not DFT (54 atoms): 15 s on one shared H100.", "relaxations with the learned potential PET-MAD, and not DFT (54 atoms): 198 s on 16 vCPUs (AMD EPYC).", "r²SCAN+rVV10 single point in our DFT code, 6 runs (150 atoms): 66 to 355 s each on 16 vCPUs (AMD EPYC, AMD EPYC 9755, Intel Xeon).", "r²SCAN+rVV10 relaxation in our DFT code, 9 runs (150 atoms): 81 to 1,220 s each on 16 vCPUs (AMD EPYC, Intel Xeon).", "HSE06 single point in our DFT code (150 atoms): 15 s on one H200.", "HSE06 relaxation in our DFT code, 8 runs (150 atoms): 364 to 1,896 s each on 16 vCPUs (AMD EPYC, Intel Xeon).", "HSE06 relaxation in our DFT code, 4 runs (150 atoms): 14 to 42 s each on one H200.", "HSE06 search for a lower electronic state in our DFT code, in which at least one calculation stopped for want of memory, 4 runs (150 atoms): 781 to 2,789 s each on 16 vCPUs (AMD EPYC, Intel Xeon).", "HSE06 search for a lower electronic state in our DFT code, 4 runs (150 atoms): 800 to 1,487 s each on 60 vCPUs (AMD EPYC, Intel Xeon).", "r²SCAN+rVV10 search for a lower electronic state in our DFT code, 4 runs (150 atoms): 243 to 423 s each on 16 vCPUs (AMD EPYC, Intel Xeon).", "screened hybrid single point in our DFT code (150 atoms): 45 s on one H200.", "screened hybrid single point with a search for a lower electronic state in our DFT code, 4 runs (150 atoms): 1,863 to 8,935 s each on 32 vCPUs (AMD EPYC, Intel Xeon).", "rev-vdW-DF2 single point in our DFT code (150 atoms): 45 s on 16 vCPUs (AMD EPYC).", "rev-vdW-DF2 relaxation with a search for a lower electronic state in our DFT code, 4 runs (150 atoms): 113 to 694 s each on 16 vCPUs (AMD EPYC 9755, Intel Xeon).", "r²SCAN+rVV10 spin–orbit single point in our DFT code (150 atoms): 15 s on one H200.", "r²SCAN+rVV10 spin–orbit single point with a search for a lower electronic state in our DFT code, 4 runs (150 atoms): 119 to 2,406 s each on 32 vCPUs (AMD EPYC, Intel Xeon)."]}